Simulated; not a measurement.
{"formula": "La6ZnGe", "space_group": "I4/mmm", "property": "relaxed structure and formation energy", "method": {"name": "r²SCAN", "program": "dft", "known_error": "On alloys and other crystals with few anions or none in our tests, it missed measured formation enthalpies by 0.05 eV per atom and volumes by 1.5% on average. Its competing phases and elements may have used any of our builds. Put on one zero, their energies agreed within 0.13 meV per atom in nine of ten, but about one magnetic run in fifty ended in another state."}, "notes": ["The hull is built from a list of measured and predicted phases of these elements, in the same method. Most of those were relaxed by a learned potential and then loosely by DFT, which in a few left the potential's cell as it was.", "The states at the Fermi level are averaged over about 0.1 eV.", "A label such as La1 counts that element's sites, in the structure's order.", "The formation energy is relative to double hcp La, hcp Zn and diamond Ge.", "Our list of phases has no other structure of this formula, so none was compared."], "caution": "Some of these results are doubtful; see the notes after them.", "values": {"formation_energy_eV_per_atom": -0.288, "energy_above_hull_meV_per_atom": 93, "cohesive_energy_eV_per_atom": 3.91, "band_gap_eV": 0.0, "states_at_fermi_level_per_eV_per_atom": 0.78, "unenhanced_sommerfeld_coefficient_mJ_per_K2_per_mol_of_atoms": 1.84, "density_g_per_cm3": 6.61, "volume_Å3_per_atom": 30.52, "magnetic_order": "none", "dimensions_of_bonding": 3, "is_polar": false, "nearest_neighbours_Å": {"La–Ge": 3.24, "La–Zn": 3.24, "La–La": 3.25}, "neighbours": {"La1": "12 La (4 at 3.36, 4 at 3.87 and 4 at 4.04 Å) and 1 Ge at 3.49 Å", "La2": "2 Zn at 3.24 Å, 2 Ge at 3.24 Å and 9 La (3 at 3.25 to 3.36 and 6 at 3.87 to 3.96 Å)", "Zn": "8 La at 3.24 Å [cube]", "Ge": "10 La (8 at 3.24 and 2 at 3.49 Å)"}, "shortest_distances_of_other_pairs_Å": {"Zn–Ge": 3.96}, "lowest_mixture_of_other_formulas": [{"formula": "La7Ge3", "space_group": "P6_3mc", "share_of_atoms": 0.417, "formation_energy_eV_per_atom": -0.696, "structure_is_from": "Alexandria"}, {"formula": "La2Zn", "space_group": "I4/mmm", "share_of_atoms": 0.375, "formation_energy_eV_per_atom": -0.242, "structure_is_by_analogy": true}, {"formula": "La", "share_of_atoms": 0.208}], "energy_above_that_mixture_meV_per_atom": 93}, "structure": {"cell": {"a": 5.601, "c": 15.562}, "sites": [["La", "4e", 0, 0, 0.2759], ["La", "8g", 0, 0.5, 0.1046], ["Zn", "2a", 0, 0, 0], ["Ge", "2b", 0, 0, 0.5]], "relaxed_in": "r²SCAN", "before_relaxation": {"source": "a calculated one from the Alexandria database", "space_group": "I4/mmm", "cell": {"a": 5.564, "c": 15.829}, "sites": [["La", "4e", 0, 0, 0.2715], ["La", "8g", 0, 0.5, 0.104], ["Zn", "2a", 0, 0, 0], ["Ge", "2b", 0, 0, 0.5]]}}, "notes_on_the_results": {"notes": ["DFT reaches this structure both by itself and after a learned potential has taken the relaxation's first steps. No distortion of lower symmetry was looked for, except any that an order of spins or orbitals brings, so the crystal may be unstable against one.", "In a separate calculation of its elastic constants at 0 K, a strain lowered the structure's energy, so it came out mechanically unstable. These values are for it undistorted.", "No lower state came from starting with parallel or opposed spins. The first, coarse run had moments, which died in the relaxation."]}, "run_times": {"relaxation_and_ground_state": ["The learned potential PET-MAD, first guess at the structure, which DFT may not use (8 atoms): 12 s on 4 vCPUs (AMD EPYC).", "r²SCAN single point, 12 runs (8 atoms): from 12 s (147 k-points, light settings) to 54 s (147 k-points, spin-polarised, light settings) on 4 vCPUs (Intel Xeon), summing to 5.6 min.", "r²SCAN relaxation, 2 runs (8 atoms, 147 k-points, spin-polarised, 8 steps): 14 to 22 s each on 16 vCPUs.", "r²SCAN relaxation (8 atoms, 75 k-points, 6 steps): 20 s on 4 vCPUs (Intel Xeon).", "r²SCAN single point with band energies (8 atoms, 200 k-points, bands at 99 k-points): 9 s on 16 vCPUs (AMD EPYC).", "Together these used 37 vCPU-minutes."]}}